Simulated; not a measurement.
{"formula": "Nb2PS10", "space_group": "P2_12_12", "property": "point defect", "of": {"defect": "Br on S's site", "site": ["S", "4c", 0.1902, 0.7238, 0.0713]}, "method": {"name": "r²SCAN+rVV10 supercell at one k-point, searched from several starting structures in PBEsol, corrected for its size, and set against HSE06's band edges", "program": "VASP 6.6.1, with our DFT code for the band edges and the permittivity, and pydefect 0.10.1 for the correction", "known_error": "Twenty donors' levels were 0.15 eV from measured ones on average, but the seven deeper than 0.1 eV were 0.4 off and the worst 1.4; formation energies were 0.5 eV off for Schottky and Frenkel pairs, nearly all in halides, and a like calculation of neutral oxygen vacancies was 0.8 eV off."}, "notes": ["Charges from +1 to −1 were calculated, in a supercell of 104 atoms whose images lie 14.4 Å apart. There, at one mean-value k-point, away from Γ, VASP relaxed 13 defect structures with PBEsol, and then, with r²SCAN+rVV10, the best at each charge that the defect held. A relaxation stops, often at its first step in the second functional, once it is predicted to gain under 4 meV more in the first or 8 meV in the second, and that gain is counted. One that runs out of steps may have up to 50 meV left. The size correction (after Kumagai and Oba) uses a static permittivity of 4.8 to 7.5 by axis. Of three sites it is on the one that is lowest at a charge of +1, by 0.30 and 0.44 eV in PBEsol. Its other charges were started only there, and on another site its levels may differ. Of the ten sites that S has, only three were calculated.", "The remaining notes are on the crystal's structure and ground state.", "The gap in r²SCAN+rVV10 is typically 20 to 30% too narrow, by our tests."], "caution": "Some of these results are doubtful; see the notes after them.", "values": {"host_band_gap_eV": 2.36, "stable_charges": [1, 0, -1], "transition_levels": [{"charges": "+1/0", "above_valence_band_eV": 0.64, "below_conduction_band_eV": 1.72}, {"charges": "0/-1", "above_valence_band_eV": 0.74, "below_conduction_band_eV": 1.62}], "formation_energy_with_fermi_level_at_valence_band_top_eV": {"+1": 1.31, "0": 1.95, "-1": 2.69}, "formation_energy_with_fermi_level_in_mid_gap_eV": 1.51, "growth_for_these_energies": {"favours_the_defect": "most", "chemical_potentials_from_elements_at_0_K_eV": {"Br": -1.08, "S": -0.12}, "in_equilibrium_with": ["Br₂ gas at 1000 K and 1 bar", "solid NbS₃ from the Materials Project", "solid NbP₂S₈ from the Materials Project"]}, "unpaired_electrons": {"+1": 0, "0": 1, "-1": 0}, "capture_of_a_carrier": {"charge_before": 0, "captures": "electron", "zero_phonon_line_eV": 1.62, "relaxation_energy_eV": 0.85, "mean_phonon_energy_meV": 30, "huang_rhys_factor": null, "classical_barrier_to_nonradiative_capture_eV": 0.17, "emission_peak_if_radiative_eV": 0.77, "emission_width_at_300_K_eV": 0.52}}, "structure": {"cell": {"a": 12.991, "b": 13.84, "c": 7.195}, "sites": [["Nb", "4c", 0.0827, 0.2457, 0.4394], ["Nb", "4c", 0.2093, 0.748, 0.4314], ["P", "4c", 0.0571, 0.6539, 0.1226], ["S", "4c", 0.0601, 0.6187, 0.3997], ["S", "4c", 0.0663, 0.8128, 0.6464], ["S", "4c", 0.0655, 0.8765, 0.3901], ["S", "4c", 0.0716, 0.5327, 0.9455], ["S", "4c", 0.0736, 0.2718, 0.0804], ["S", "4c", 0.1508, 0.357, 0.6815], ["S", "4c", 0.1704, 0.1074, 0.596], ["S", "4c", 0.1902, 0.7238, 0.0713], ["S", "4c", 0.2001, 0.3869, 0.4196], ["S", "4c", 0.2211, 0.1325, 0.3328]], "relaxed_in": "r²SCAN+rVV10", "starting_structure": "a measured one from the Crystallography Open Database"}, "ground_state": {"method": "r²SCAN+rVV10", "program": "our DFT code", "energy_above_hull_meV_per_atom": 0, "magnetic_order": "none"}, "notes_on_the_results": {"notes": ["Aligned by the mean electrostatic potential, HSE06's valence-band top lies 0.38 eV below r²SCAN+rVV10's, and its conduction-band bottom 0.32 eV above r²SCAN+rVV10's, whose gap is 1.65 eV with the supercell's settings. Unless it is said below, a deep level stays put while those edges move, so its depth changes by that edge's shift.", "At a charge of +1, it has 1 P at 2.31 Å and 1 Nb at 2.81 Å, where S had 1 P at 2.02 Å and 1 Nb at 2.62 Å. At a charge of 0, with one unpaired electron and 69% of the atoms' spin on one P, one Br and one S, it has 1 P at 2.66 Å, 1 Nb at 2.71 Å and 2 S at 3.14 to 3.23 Å, where S had 1 P at 2.02 Å, 1 Nb at 2.62 Å and 2 S at 3.29 to 3.32 Å, and lies 0.5 Å off the site. At a charge of −1, it has 1 Nb at 2.66 Å and 2 S at 3.23 Å, where S had 1 P at 2.02 Å, 1 Nb at 2.62 Å and 2 S at 3.19 to 3.37 Å (of which 1 P is now 3.57 Å away), and one P atom has moved 1.5 Å away from the defect's site.", "At a charge of 0 the defect can capture an electron from the conduction-band bottom, which frees 1.62 eV. The atoms then move, by 11.8 amu^½ Å in mass-weighted distance, and give 0.85 eV to phonons, so the emission peaks at 0.77 eV. By the forces that set off that motion, the phonons' mean energy is 30 meV, and so the Huang–Rhys factor is 28. That makes the band 0.38 eV wide at half its height in the cold, and 0.52 eV at 300 K. The two states' parabolas cross 0.17 eV up, which is the classical barrier to capture without light. Any error in HSE06's gap passes into these energies. Stiff modes rule the phonons' mean energy, and far softer ones the atoms' motion, so that Huang–Rhys factor can't be trusted. The electron is taken from its band's edge, though by this method it first traps itself in this crystal, by 0.27 eV, which would lower the zero-phonon line by as much. In our tests in GaN, this method's emission peaks were 0.15 to 0.9 eV too low.", "Br₂ is taken as no richer than at 1000 K and 1 bar, and all else is at 0 K. The supercell's shape and volume were held, and the strain around this Br reaches its images, so the formation energies may be too high or too low.", "The charge 0 is stable by only 0.05 eV, which is within this method's error, so it may not be stable at all. Only the nearest neighbours are listed, so longer bonds may be left out."]}, "run_times": {"this_property": ["Our DFT code, r²SCAN single point (52 atoms, 8 k-points): 29 s on 4 vCPUs (Intel Xeon 6975P-C).", "Our DFT code, r²SCAN single point (52 atoms, 32 k-points): 21 s on 16 vCPUs (AMD EPYC).", "Our DFT code, r²SCAN single point with band energies, 2 runs (52 atoms, 8 k-points): 4 s (bands at 36 k-points) and 5 s (bands at 52 k-points) on one H100 GPU.", "Our DFT code, r²SCAN single point with band energies, 4 runs (52 atoms): from 34 s (16 k-points, bands at 4 k-points) to 1.9 min (8 k-points, bands at 8 k-points) on 4 vCPUs, summing to 4.8 min.", "Our DFT code, HSE06 single point with band energies (52 atoms, 4 k-points, bands at 3 k-points): 6.0 min on 32 vCPUs (AMD EPYC).", "Our DFT code, r²SCAN DFPT Γ-point phonons, permittivity and Born charges with their ground state (52 atoms, 16 k-points, further k-points of its own for the field's response): 8.5 min on 16 vCPUs (AMD EPYC).", "pydefect, finite-size charge corrections, 14 runs: 2 to 4 s each on 4 vCPUs (AMD EPYC), summing to 41 s.", "Its runs, timed or not, include those on the perfect crystal, and any on an element, but not those behind its hull of competing phases."]}}